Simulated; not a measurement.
{"formula": "La2YP3", "space_group": "P-3m1", "property": "plasma frequency and Fermi velocity", "method": {"name": "r²SCAN+rVV10", "program": "The DFT code and BoltzTraP2 26.3.1", "known_error": "In our tests on 28 metals, its plasma frequencies missed the measured ones by 13% in the median and were mostly too high, most of all in the magnets Fe and FeSn, at 1.7 and 2.6 times the measured."}, "notes": ["BoltzTraP2 interpolated the bands from 2719 irreducible k-points. The sums over the Fermi surface are at 300 K, without spin–orbit coupling. The plasma frequency is Drude's, unscreened. All electrons are taken to have one mean free path λ, which isn't calculated. Correlations that make electrons heavier are left out."], "caution": "Some of these results are doubtful; see the notes after them.", "structure": {"cell": {"a": 4.188, "c": 10.261}, "sites": [["La", "2d", "1/3", "2/3", 0.3266], ["Y", "1a", 0, 0, 0], ["P", "1b", 0, 0, 0.5], ["P", "2d", "1/3", "2/3", 0.8454]], "relaxed_in": "r²SCAN+rVV10", "starting_structure": "a calculated one from the Open Quantum Materials Database"}, "values": {"plasma_frequency_eV": 0.72, "rms_fermi_velocity_1e5_m_per_s": 3.47, "resistivity_times_mean_free_path_1e-16_ohm_m2": 356}, "ground_state": {"method": "r²SCAN+rVV10", "program": "dft", "energy_above_hull_meV_per_atom": 15, "magnetic_order": "none"}, "notes_on_the_results": {"notes": ["On their own k-mesh, these sums have 0.043 states per eV and atom at the Fermi level.", "The resistivity times λ is 353 × 10⁻¹⁶ Ω m² in the ab plane and 362 along c, with a harmonic mean of 356.", "In this method it has few carriers, whose number rests on a slight overlap of the bands, so these figures are only rough.", "The remaining notes are on the crystal's structure and ground state.", "The ground state's bands, in r²SCAN+rVV10, touch or overlap only slightly, and that functional can close a real gap."]}, "run_times": {"this_property": ["r²SCAN+rVV10 single point with band energies (6 atoms, 400 k-points, bands at 68 k-points): 10 s on 4 vCPUs (AMD EPYC).", "r²SCAN+rVV10 single point with band energies, 8 runs (6 atoms, 400 k-points): from 7 s (bands at 168 k-points) to 24 s (bands at 2,719 k-points) on 16 vCPUs (AMD EPYC), summing to 90 s.", "BoltzTraP2, band interpolation and Boltzmann transport, 5 runs (6 atoms, 4 bands): from 3 s (68 irreducible k-points) to 54 s (2,719 irreducible k-points) on 4 vCPUs, summing to 72 s.", "Together these used 29 vCPU-minutes."]}}